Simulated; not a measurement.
{"formula": "Ce4HfO10", "space_group": "R-3m", "property": "spin–orbit splittings at the band edges", "method": {"name": "r²SCAN with spin–orbit coupling", "program": "dft", "known_error": "In our tests on 11 semiconductors with no atom heavier than tellurium, r²SCAN's split-off energies were typically 5% under the measured ones (in Carrier and Wei, arXiv:cond-mat/0403409), while its gaps are usually too narrow, and its spin splittings have had only one test against measurement (Sakano et al., arXiv:1205.3005)."}, "notes": ["The bands, and so the gap, were made self-consistent with spin–orbit coupling, with no atom moved.", "The crystal has an inversion, which with time reversal keeps every level twofold, so no band's spins are split.", "Coordinates of k are in the reciprocal axes of the conventional cell.", "The remaining notes are on the crystal's structure and ground state.", "The gap in r²SCAN is typically 20 to 30% too narrow, by our tests."], "values": {"r²SCAN_gap_without_the_coupling_eV": 1.86, "r²SCAN_gap_with_the_coupling_eV": 1.78, "valence_top_at": "near k = (0.33, 0.33, 0.25)", "conduction_bottom_at": "zone-boundary point k = (0, 0.5, 1)", "valence_spin_splitting_meV": 0, "valence_spin_splitting_coefficient_α_eV_Å": 0, "conduction_spin_splitting_meV": 0, "conduction_spin_splitting_coefficient_α_eV_Å": 0}, "structure": {"cell": {"a": 3.801, "c": 46.272}, "sites": [["Ce", "6c", 0, 0, 0.201], ["Ce", "6c", 0, 0, 0.3968], ["Hf", "3a", 0, 0, 0], ["O", "6c", 0, 0, 0.0458], ["O", "6c", 0, 0, 0.1496], ["O", "6c", 0, 0, 0.2527], ["O", "6c", 0, 0, 0.3467], ["O", "6c", 0, 0, 0.4484]], "relaxed_in": "r²SCAN", "starting_structure": "a calculated one from the Alexandria database"}, "ground_state": {"method": "r²SCAN", "program": "dft", "energy_above_hull_meV_per_atom": 38, "magnetic_order": "none"}, "notes_on_the_results": {"notes": ["Without the coupling, neither edge is a threefold level that lies clear of the other bands, so no split-off energy is given."]}, "run_times": {"this_property": ["r²SCAN+SOC single point with band energies (15 atoms, 64 k-points, with a search for the band edges over many further k-points): 17 s on 16 vCPUs (Intel Xeon)."]}}